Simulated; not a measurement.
{"formula": "C16H15N3O2S", "space_group": "P-1", "property": "band gap", "method": {"name": "HSE06, without phonons or spin–orbit coupling, but for the values that name the coupling", "program": "dft", "known_error": ""}, "caution": "The crystal's structure or ground state is in some doubt; see the notes after the results.", "values": {"band_gap_eV": 2.87, "gap_type": "direct", "valence_top_at": "Γ", "conduction_bottom_at": "Γ", "least_direct_gap_eV": 2.87, "band_gap_with_spin_orbit_eV": 2.87}, "structure": {"cell": {"a": 8.148, "b": 8.056, "c": 10.557, "alpha": 91.15, "beta": 91.48, "gamma": 86.05}, "sites": [["C", "2i", -0.0675, 0.1446, 0.1275], ["C", "2i", 0.1405, 0.7616, 0.9706], ["C", "2i", -0.0377, 0.3088, 0.9446], ["C", "2i", 0.1036, 0.1189, 0.1414], ["C", "2i", 0.3243, 0.7415, -0.0145], ["C", "2i", 0.1662, 0.0154, 0.2445], ["C", "2i", 0.133, 0.2869, 0.9588], ["C", "2i", 0.2624, 0.416, 0.3516], ["C", "2i", 0.2981, 0.3159, 0.4555], ["C", "2i", 0.2047, 0.1922, 0.056], ["C", "2i", 0.3615, 0.0924, 0.6764], ["C", "2i", 0.4125, 0.6847, 0.5821], ["C", "2i", 0.3906, 0.4641, 0.2798], ["C", "2i", 0.4474, 0.5854, 0.6863], ["C", "2i", 0.4606, 0.2611, 0.4908], ["C", "2i", 0.4984, 0.1536, 0.5998], ["H", "2i", 0.1435, 0.9122, 0.805], ["H", "2i", -0.0898, 0.3823, 0.8666], ["H", "2i", 0.0759, 0.9631, 0.3039], ["H", "2i", 0.1354, 0.4548, 0.3282], ["H", "2i", 0.2078, -0.0094, 0.5378], ["H", "2i", 0.3657, 0.8026, 0.0732], ["H", "2i", 0.3682, 0.6102, 0.9891], ["H", "2i", 0.3833, 0.7967, 0.9065], ["H", "2i", 0.3409, 0.1727, 0.7601], ["H", "2i", 0.2858, 0.7182, 0.5545], ["H", "2i", 0.3459, 0.5445, 0.7392], ["H", "2i", 0.2084, 0.3459, 0.892], ["H", "2i", 0.4001, 0.969, 0.711], ["H", "2i", 0.3641, 0.542, 0.1984], ["H", "2i", 0.3371, 0.1732, 0.0673], ["O", "2i", 0.0044, 0.7728, 0.5353], ["O", "2i", 0.1126, 0.377, 0.6507], ["N", "2i", 0.2049, 0.0827, 0.6064], ["N", "2i", 0.3216, 0.9842, 0.268], ["N", "2i", 0.3479, 0.8855, 0.373], ["S", "2i", 0.1337, 0.2596, 0.5467]], "relaxed_in": "r²SCAN+rVV10", "starting_structure": "a measured one from the Crystallography Open Database"}, "ground_state": {"method": "r²SCAN+rVV10", "program": "dft", "energy_above_hull_meV_per_atom": 256, "band_gap_eV": 2.2, "magnetic_order": "none"}, "notes_on_the_results": {"notes": ["Spin–orbit coupling doesn't change the gap in r²SCAN on this structure, and so is taken not to change HSE06's.", "The remaining notes are on the crystal's structure and ground state.", "The crystal's relaxation moved far from the starting structure.", "Its volume ends 9% smaller than in the measured structure from which it began. The calculation leaves out thermal and zero-point expansion."]}, "run_times": {"this_property": ["HSE06 single point with band energies (74 atoms, 18 k-points, bands at 6 k-points): 38 s on 32 vCPUs (Intel Xeon).", "r²SCAN single point, 2 runs (74 atoms): 17 s (18 k-points) and 32 s (60 k-points) on 16 vCPUs (Intel Xeon).", "r²SCAN single point with band energies, 2 runs (74 atoms, 18 k-points): 48 s (bands at 64 k-points) and 52 s (bands at 22 k-points) on 16 vCPUs (Intel Xeon).", "r²SCAN+SOC single point with band energies (74 atoms, 18 k-points, with a search for the band edges over many further k-points): 59 s on 16 vCPUs (Intel Xeon).", "Together these used 76 vCPU-minutes.", "Of these, the runs added for a study of the band edges with spin–orbit coupling (methods run: r²SCAN, r²SCAN+SOC) used 55 vCPU-minutes.", "A calculation may also rest on runs that weren't added for it."]}}